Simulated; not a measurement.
{"formula": "LaNiAgAl5", "space_group": "Imm2", "property": "relaxed structure and formation energy", "method": {"name": "r²SCAN", "program": "dft", "known_error": "On alloys and other crystals with few anions or none in our tests, it missed measured formation enthalpies by 0.05 eV per atom and volumes by 1.5% on average. Its competing phases and elements may have used any of our builds. Put on one zero, their energies agreed within 0.13 meV per atom in nine of ten, but about one magnetic run in fifty ended in another state."}, "notes": ["A learned potential took the relaxation's first steps, and DFT finished it. No distortion of lower symmetry was looked for, except any that an order of spins or orbitals brings, so the crystal may be unstable against one.", "The hull is built from a list of measured and predicted phases of these elements, in the same method. Most of those were relaxed by a learned potential and then loosely by DFT, which in a few left the potential's cell as it was.", "In our tests the cohesive energies of 22 transition metals missed by 0.4 eV per atom on average, and a compound carries its elements' errors in proportion.", "The states at the Fermi level are averaged over about 0.1 eV.", "A label such as Al1 counts that element's sites, in the structure's order.", "The formation energy is relative to double hcp La, ferromagnetic fcc Ni, fcc Ag and fcc Al.", "Our list of phases has no other structure of this formula, so none was compared."], "structure": {"cell": {"a": 4.09, "b": 7.259, "c": 9.809}, "sites": [["La", "2a", 0, 0, 0], ["Ni", "2b", 0, 0.5, 0.2488], ["Ag", "2b", 0, 0.5, 0.7622], ["Al", "2b", 0, 0.5, 0.0158], ["Al", "4d", 0, 0.1772, 0.6632], ["Al", "4d", 0, 0.1988, 0.3584]], "relaxed_in": "r²SCAN", "before_relaxation": {"source": "a calculated one from the Open Quantum Materials Database", "space_group": "Imm2", "cell": {"a": 4.096, "b": 7.311, "c": 9.855}, "sites": [["La", "2a", 0, 0, 0], ["Ni", "2b", 0, 0.5, 0.2503], ["Ag", "2b", 0, 0.5, 0.7608], ["Al", "2b", 0, 0.5, 0.0155], ["Al", "4d", 0, 0.1779, 0.6618], ["Al", "4d", 0, 0.2001, 0.3609]]}}, "values": {"formation_energy_eV_per_atom": -0.444, "energy_above_hull_meV_per_atom": 51, "cohesive_energy_eV_per_atom": 4.12, "band_gap_eV": 0.0, "states_at_fermi_level_per_eV_per_atom": 0.29, "unenhanced_sommerfeld_coefficient_mJ_per_K2_per_mol_of_atoms": 0.69, "density_g_per_cm3": 5.02, "volume_Å3_per_atom": 18.2, "magnetic_order": "none", "dimensions_of_bonding": 3, "is_polar": true, "nearest_neighbours_Å": {"Ni–Al": 2.29, "Ag–Al": 2.49, "La–Ni": 3.2}, "neighbours": {"La": "2 Ni at 3.20 Å, 2 Ag at 3.29 Å and 12 Al at 3.30 to 3.63 Å", "Ni": "7 Al (1 at 2.29, 2 at 2.44 and 4 at 2.56 Å) and 2 La at 3.20 Å", "Ag": "7 Al (1 at 2.49, 2 at 2.54 and 4 at 2.67 Å) and 2 La at 3.29 Å", "Al1": "1 Ni at 2.29 Å, 1 Ag at 2.49 Å (Ni–Al–Ag 180°), 8 Al (4 at 2.82 and 4 at 2.94 Å) and 2 La at 3.63 Å", "Al2": "1 Ag at 2.54 Å, 2 Ni at 2.56 Å, 6 Al at 2.57 to 2.99 Å and 3 La (2 at 3.50 and 1 at 3.55 Å)", "Al3": "1 Ni at 2.44 Å, 2 Ag at 2.67 Å, 6 Al (1 at 2.89, 4 at 2.94 and 1 at 2.99 Å) and 2 La at 3.30 Å"}, "lowest_mixture_of_other_formulas": [{"formula": "LaAgAl3", "space_group": "Cmcm", "share_of_atoms": 0.625, "formation_energy_eV_per_atom": -0.469, "structure_is_from": "Alexandria"}, {"formula": "Ni2Al3", "space_group": "P-3m1", "share_of_atoms": 0.208, "formation_energy_eV_per_atom": -0.64, "structure_is_from": "the Materials Project"}, {"formula": "NiAl3", "space_group": "Pnma", "share_of_atoms": 0.167, "formation_energy_eV_per_atom": -0.412, "structure_is_from": "the Materials Project"}], "energy_above_that_mixture_meV_per_atom": 51}, "notes_on_the_results": {"notes": ["No lower state came from starting with parallel or opposed spins."]}, "run_times": {"relaxation_and_ground_state": ["The learned potential PET-OMat, first guess at the structure, which DFT may not use (8 atoms): 8 s on 4 vCPUs (AMD EPYC).", "r²SCAN single point, 8 runs (8 atoms): from 12 s (288 k-points, light settings) to 27 s (576 k-points) on 4 vCPUs (Intel Xeon), summing to 2.7 min.", "r²SCAN single point, 4 runs (16 atoms, spin-polarised, light settings): from 16 s (144 k-points) to 38 s (160 k-points) on 16 vCPUs (Intel Xeon), summing to 1.7 min.", "r²SCAN relaxation, 2 runs (8 atoms): 9 s (576 k-points, 4 steps) and 12 s (288 k-points, 5 steps) on 16 vCPUs (Intel Xeon).", "r²SCAN single point with band energies (8 atoms, 288 k-points, bands at 244 k-points): 12 s on 16 vCPUs (Intel Xeon).", "Together these used 48 vCPU-minutes."]}}